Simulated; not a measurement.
{"material": "Ni₂In on AlGaN₂(10-10)", "family": "contacts to nitride semiconductors", "design": {"semiconductor": "AlGaN2", "face": "(10-10)", "contact": "Ni2In"}, "name": "Ni₂In on AlGaN₂(10-10)", "semiconductor": "AlGaN2", "semiconductor_face": "(10-10)", "contact": "Ni2In", "contact_structure": "relaxed from COD 7063465", "contact_space_group": "P6_3/mmc", "spin": "none, so any magnetic order is left out", "terminating_element": null, "segregated_element": null, "method": "Periodic cells of alternating semiconductor and contact, each with two interfaces and its own orientation of the contact, which takes the strain. The learned potential PET-MAD chose each cell's endings and arrangement. Our DFT code then relaxed all but the semiconductor's middle in r²SCAN (PAW, 480 eV). A barrier joins r²SCAN's Fermi level to the bulk's HSE06 band edges through the electrostatic potential in that middle, with spin–orbit coupling in the valence edge. It is the named face's, and the interface energy is the mean of that face's and the opposite one's. The interface energy is against the bulk semiconductor and the strained contact, whose strain energy is the learned potential's, at the chemical potentials given, which are in the middle of any range that is left free, and against the pure element for any added atoms. That with no reservoir has each cell at the potentials that favour it least, of those that the two crystals allow with the difference between the two mixed elements held as given. A relaxation has settled once its forces are under 0.12 eV/Å and the next step promises under 0.03 eV, or once they are under 0.35 eV/Å and two steps have gained under 0.03 eV.", "check_against_measurements": {"summary": "This method failed its comparison with measurements on such contacts. Against published electron barriers of 13 contacts on GaN and AlN, it was 1.16 eV off (root mean square), though studies of n-type and p-type layers differ by more than that among themselves. Within one study, the difference between two contacts was 1.00 eV off, which is worse than the 0.42 eV of predicting none. AlGaN₂, BN, most compounds and interface energies are unchecked. That comparison came before the search was made to favour stoichiometric faces, and a rerun of most of its cases was still worse than predicting none. The calculated gaps of GaN and AlN are 3.15 and 5.61 eV, against a measured 3.43 (Liu et al., MRS Proceedings) and 6.02 (Physical Review B 82, 075208, 2010). So these values are this method's, and aren't known to be a real contact's.", "properties": {}}, "notes": ["with one cell, the barrier is that of the arrangement found, and another search could give a different one", "this face is nonpolar, but the ordered crystal's two sides differ, so the barrier is one side's, and is rough, as the potential's slope in the semiconductor's middle is followed in a straight line to the face", "every interface is clean and at 0 K; the search lets the outer 3 to 4 Å of each crystal mix, which for a reactive metal can take up most or all of the contact, as that may be only 11 Å thick", "the search is short and can miss the lowest arrangement, and the barriers have no image lowering or band bending", "the k-mesh is shifted to leave out the zone's centre, so states at a band's very edge aren't sampled; a negative barrier means that the Fermi level lies in the band, and its size is rough", "VASP supplied the band edges' small steps from the k-mesh to the true extrema, and the spin–orbit shift", "the two mixed elements' chemical potentials differ as the energies of formation of AlN and GaN do, or as nearly as the contact allows", "in choosing the cells, any more or less N than a stoichiometric face has was priced at whichever end of the semiconductor's range of chemical potentials favours it least", "AlGaN₂ is an ordered crystal, which stands for the alloy with equal parts"], "electron_barrier_eV": 2.22, "hole_barrier_eV": 1.97, "hse06_band_gap_eV": 4.18, "interface_energy_J_per_m2": 1.45, "interface_energy_with_no_reservoir_J_per_m2": 1.46, "values_are": "means over the cells", "cells_without_a_result": 0, "barrier_standard_error_eV": 0.27, "barrier_standard_error_is": "from the 0.27 eV by which such a contact's cells usually scatter", "chemical_potentials_against_the_elements_eV": {"Al": -2.6, "Ga": -0.65, "N": -0.65, "Ni": -0.01, "In": -0.02}, "cells": [{"contact_face": "(10-10)", "contact_strains_percent": [-1.6, -1.7], "area_angstrom2": 64.1, "formula": "Al32Ga36In24N68Ni46", "electron_barrier_eV": 2.22, "hole_barrier_eV": 1.97, "interface_energy_J_per_m2": 1.45, "rough_electron_barrier_at_the_opposite_face_eV": 1.67, "k_mesh": [6, 2, 1], "largest_force_eV_per_angstrom": 0.077, "relaxation_settled": true, "thickest_mixed_layer_angstrom": 0.0, "contact_atoms": 70, "contact_atoms_over_3.6_angstrom_from_the_semiconductors": 48, "structure_from_the_learned_potential": {"lattice_angstrom": [[0.0, 5.098, 0.0], [-12.582, 0.0, 0.0], [-1.062, -0.604, 39.287]], "species": ["Ni", "Ni", "Ni", "In", "In", "In", "In", "In", "In", "Ni", "Ni", "Ni", "Ni", "Ni", "Ni", "Ni", "Ga", "N", "N", "N", "Ga", "N", "Ga", "Ga", "N", "Al", "Al", "Al", "N", "N", "N", "Al", "N", "N", "Ga", "Ga", "Ga", "Ga", "N", "N", "Al", "N", "Al", "N", "Al", "N", "Al", "N", "Ga", "N", "Ga", "N", "Ga", "N", "Ga", "N", "Al", "N", "Al", "N", "Al", "N", "Al", "N", "Ga", "N", "Ga", "N", "Ga", "N", "Ga", "N", "Al", "N", "Al", "N", "Al", "N", "Al", "N", "Ga", "N", "Ga", "N", "Ga", "N", "Ga", "N", "Al", "N", "Al", "N", "Al", "N", "Al", "N", "Ga", "N", "Ga", "N", "Ga", "N", "Ga", "N", "Al", "N", "Al", "N", "Al", "N", "Al", "N", "Ga", "N", "Ga", "N", "Ga", "N", "Ga", "N", "Al", "Al", "Al", "N", "Al", "N", "N", "N", "N", "N", "Ga", "Ga", "N", "N", "Ga", "Ga", "Al", "N", "Al", "Al", "Al", "N", "N", "N", "N", "N", "Ga", "N", "N", "Ga", "Ga", "Ga", "Ni", "In", "In", "In", "Ni", "Ni", "In", "In", "In", "Ni", "Ni", "Ni", "Ni", "Ni", "Ni", "Ni", "Ni", "Ni", "Ni", "Ni", "Ni", "In", "In", "In", "In", "In", "In", "Ni", "Ni", "Ni", "Ni", "Ni", "Ni", "Ni", "Ni", "Ni", "Ni", "Ni", "Ni", "In", "In", "In", "In", "In", "In", "Ni", "Ni", "Ni", "Ni", "Ni", "Ni", "Ni", "Ni", "Ni"], "cartesian_positions_angstrom": [[-7.88, 3.5, -14.521], [-12.034, 3.256, -14.491], [-3.718, 3.278, -14.51], [-7.911, 0.966, -13.905], [-12.113, 0.721, -13.847], [-3.651, 0.742, -13.815], [-1.588, 3.165, -13.156], [-5.805, 3.462, -13.064], [-9.946, 3.427, -13.064], [-7.879, 4.382, -11.954], [-11.953, 4.313, -11.703], [-3.784, 4.304, -11.696], [-2.776, 1.44, -11.235], [-0.374, 1.445, -11.239], [-9.684, 0.596, -11.027], [-6.044, 0.554, -11.018], [-7.856, 2.509, -10.566], [-7.866, 0.514, -10.516], [-11.413, 0.589, -10.439], [-4.315, 0.582, -10.432], [-1.579, 3.424, -10.468], [-1.571, 0.321, -10.408], [-10.987, 2.612, -10.447], [-4.755, 2.598, -10.447], [-7.863, 3.15, -8.708], [-7.863, 5.046, -8.664], [-11.063, 5.105, -8.625], [-4.664, 5.099, -8.619], [-4.742, 3.209, -8.629], [-10.988, 3.214, -8.63], [-1.574, 3.295, -8.548], [-1.572, 0.088, -8.495], [-6.284, 0.554, -7.759], [-9.443, 0.556, -7.761], [-9.42, 2.52, -7.734], [-6.307, 2.517, -7.731], [-12.577, 2.573, -7.71], [-3.152, 2.57, -7.71], [-12.574, 0.627, -7.669], [-3.152, 0.624, -7.667], [-6.29, 0.001, -5.909], [-6.296, 3.201, -5.928], [-3.148, 0.014, -5.868], [-3.15, 3.223, -5.899], [-12.578, 0.015, -5.87], [-12.578, 3.224, -5.899], [-9.436, 0.002, -5.911], [-9.432, 3.202, -5.929], [-7.864, 2.55, -4.994], [-7.864, 0.584, -4.994], [-4.718, 2.55, -4.994], [-4.718, 0.584, -4.994], [-1.573, 2.55, -4.994], [-1.573, 0.584, -4.994], [-11.009, 2.55, -4.994], [-11.009, 0.584, -4.994], [-4.718, 0.012, -3.178], [-4.718, 3.217, -3.178], [-1.573, 0.012, -3.178], [-1.573, 3.217, -3.178], [-11.009, 0.012, -3.178], [-11.009, 3.217, -3.178], [-7.864, 0.012, -3.178], [-7.864, 3.217, -3.178], [-6.291, 2.55, -2.27], [-6.291, 0.584, -2.27], [-3.145, 2.55, -2.27], [-3.145, 0.584, -2.27], [-12.582, 2.55, -2.27], [-12.582, 0.584, -2.27], [-9.436, 2.55, -2.27], [-9.436, 0.584, -2.27], [-3.145, 0.012, -0.454], [-3.145, 3.217, -0.454], [-12.582, 0.012, -0.454], [-12.582, 3.217, -0.454], [-9.436, 0.012, -0.454], [-9.436, 3.217, -0.454], [-6.291, 0.012, -0.454], [-6.291, 3.217, -0.454], [-4.718, 2.55, 0.454], [-4.718, 0.584, 0.454], [-1.573, 2.55, 0.454], [-1.573, 0.584, 0.454], [-11.009, 2.55, 0.454], [-11.009, 0.584, 0.454], [-7.864, 2.55, 0.454], [-7.864, 0.584, 0.454], [-1.573, 0.012, 2.27], [-1.573, 3.217, 2.27], [-11.009, 0.012, 2.27], [-11.009, 3.217, 2.27], [-7.864, 0.012, 2.27], [-7.864, 3.217, 2.27], [-4.718, 0.012, 2.27], [-4.718, 3.217, 2.27], [-3.145, 2.55, 3.178], [-3.145, 0.584, 3.178], [-12.582, 2.55, 3.178], [-12.582, 0.584, 3.178], [-9.436, 2.55, 3.178], [-9.436, 0.584, 3.178], [-6.291, 2.55, 3.178], [-6.291, 0.584, 3.178], [-12.582, 0.012, 4.994], [-12.582, 3.217, 4.994], [-9.436, 0.012, 4.994], [-9.436, 3.217, 4.994], [-6.291, 0.012, 4.994], [-6.291, 3.217, 4.994], [-3.145, 0.012, 4.994], [-3.145, 3.217, 4.994], [-1.567, 2.553, 5.904], [-1.568, 0.59, 5.896], [-11.006, 2.556, 5.921], [-11.009, 0.587, 5.921], [-7.872, 2.554, 5.902], [-7.87, 0.592, 5.896], [-4.717, 2.552, 5.884], [-4.718, 0.594, 5.878], [-4.719, 5.117, 7.675], [-7.888, 5.118, 7.702], [-1.552, 5.112, 7.702], [-4.715, 3.226, 7.701], [-11.003, 5.113, 7.743], [-7.894, 3.223, 7.726], [-1.55, 3.215, 7.736], [-11.0, 3.212, 7.759], [-6.299, 0.602, 8.549], [-3.139, 0.593, 8.558], [-6.3, 2.553, 8.564], [-3.145, 2.548, 8.588], [-9.434, 0.59, 8.664], [-0.001, 0.584, 8.651], [-12.565, 2.548, 8.666], [-9.437, 2.557, 8.695], [-6.304, 5.147, 10.347], [-6.3, 3.265, 10.367], [-3.15, 5.122, 10.349], [-9.416, 5.122, 10.493], [-0.006, 5.102, 10.469], [-3.15, 3.231, 10.431], [-12.555, 3.209, 10.528], [-9.434, 3.225, 10.571], [-4.717, 0.664, 11.141], [-7.82, 0.66, 11.276], [-1.591, 2.536, 11.294], [-1.62, 0.615, 11.264], [-11.014, 0.58, 11.32], [-7.792, 2.594, 11.366], [-4.769, 2.581, 11.306], [-11.001, 2.518, 11.551], [-4.751, 4.654, 12.654], [-7.092, 0.543, 13.417], [-11.044, 5.013, 13.412], [-2.284, 0.232, 13.374], [-6.347, 3.147, 13.752], [-11.072, 2.386, 14.152], [-0.898, 2.941, 14.092], [-8.757, 3.213, 14.312], [-3.985, 2.583, 14.114], [-4.737, 0.06, 14.92], [-0.349, 0.52, 15.073], [-9.124, 0.695, 15.082], [-6.838, 1.66, 15.822], [-6.9, 4.263, 15.977], [-2.585, 1.508, 15.973], [-10.97, 4.11, 16.004], [-2.555, 4.169, 15.893], [-11.034, 1.452, 16.373], [-4.789, 3.015, 16.436], [-8.951, 2.681, 16.784], [-0.487, 2.789, 16.578], [-4.744, 0.429, 17.401], [-8.882, 0.148, 17.527], [-0.596, 0.249, 17.543], [-6.745, 2.782, 18.218], [-11.084, 3.081, 18.394], [-2.693, 2.951, 18.2], [-6.791, 0.205, 18.986], [-11.011, 0.555, 18.961], [-2.697, 0.429, 18.994], [-8.947, 4.127, 19.958], [-0.598, 4.086, 19.918], [-4.706, 4.111, 19.843], [-8.863, 1.585, 19.834], [-0.574, 1.524, 19.937], [-4.783, 1.55, 19.89], [-6.832, 2.936, 20.679], [-11.034, 2.594, 20.802], [-2.668, 2.678, 20.663], [-6.817, 0.359, 21.441], [-11.059, 0.079, 21.404], [-2.663, 0.148, 21.442], [-8.9, 2.68, 22.27], [-0.597, 2.834, 22.291], [-4.742, 2.863, 22.264], [-8.94, 0.11, 22.937], [-0.546, 0.314, 22.992], [-4.751, 0.332, 23.031], [-11.063, 4.01, 23.758], [-2.658, 4.02, 23.796], [-6.815, 4.025, 23.726], [-11.006, 1.493, 23.756], [-2.65, 1.494, 23.731], [-6.871, 1.492, 23.851]]}, "structure_relaxed_in_r2scan": {"lattice_angstrom": [[0.0, 5.098, 0.0], [-12.582, 0.0, 0.0], [-1.065, -0.602, 39.228]], "species": ["Ni", "Ni", "Ni", "In", "In", "In", "In", "In", "In", "Ni", "Ni", "Ni", "Ni", "Ni", "Ni", "Ni", "Ga", "N", "N", "N", "Ga", "N", "Ga", "Ga", "N", "Al", "Al", "Al", "N", "N", "N", "Al", "N", "N", "Ga", "Ga", "Ga", "Ga", "N", "N", "Al", "N", "Al", "N", "Al", "N", "Al", "N", "Ga", "N", "Ga", "N", "Ga", "N", "Ga", "N", "Al", "N", "Al", "N", "Al", "N", "Al", "N", "Ga", "N", "Ga", "N", "Ga", "N", "Ga", "N", "Al", "N", "Al", "N", "Al", "N", "Al", "N", "Ga", "N", "Ga", "N", "Ga", "N", "Ga", "N", "Al", "N", "Al", "N", "Al", "N", "Al", "N", "Ga", "N", "Ga", "N", "Ga", "N", "Ga", "N", "Al", "N", "Al", "N", "Al", "N", "Al", "N", "Ga", "N", "Ga", "N", "Ga", "N", "Ga", "N", "Al", "Al", "Al", "N", "Al", "N", "N", "N", "N", "N", "Ga", "Ga", "N", "N", "Ga", "Ga", "Al", "N", "Al", "Al", "Al", "N", "N", "N", "N", "N", "Ga", "N", "N", "Ga", "Ga", "Ga", "Ni", "In", "In", "In", "Ni", "Ni", "In", "In", "In", "Ni", "Ni", "Ni", "Ni", "Ni", "Ni", "Ni", "Ni", "Ni", "Ni", "Ni", "Ni", "In", "In", "In", "In", "In", "In", "Ni", "Ni", "Ni", "Ni", "Ni", "Ni", "Ni", "Ni", "Ni", "Ni", "Ni", "Ni", "In", "In", "In", "In", "In", "In", "Ni", "Ni", "Ni", "Ni", "Ni", "Ni", "Ni", "Ni", "Ni"], "cartesian_positions_angstrom": [[-7.874, 3.491, -14.486], [-12.016, 3.165, -14.462], [-3.718, 3.212, -14.482], [-7.892, 0.966, -13.88], [-12.137, 0.641, -13.863], [-3.612, 0.679, -13.83], [-1.582, 3.12, -13.158], [-5.795, 3.475, -13.041], [-9.938, 3.42, -13.033], [-7.873, 4.379, -11.948], [-11.966, 4.292, -11.7], [-3.764, 4.301, -11.684], [-2.783, 1.462, -11.24], [-0.367, 1.455, -11.253], [-9.672, 0.639, -11.032], [-6.056, 0.617, -11.028], [-7.858, 2.517, -10.556], [-7.864, 0.515, -10.497], [-11.406, 0.572, -10.437], [-4.325, 0.581, -10.425], [-1.568, 3.409, -10.483], [-1.575, 0.308, -10.449], [-10.997, 2.593, -10.44], [-4.744, 2.595, -10.44], [-7.864, 3.162, -8.68], [-7.864, 5.052, -8.658], [-11.061, 5.105, -8.628], [-4.668, 5.106, -8.622], [-4.743, 3.218, -8.615], [-10.987, 3.218, -8.617], [-1.573, 3.302, -8.549], [-1.574, 0.098, -8.527], [-6.285, 0.562, -7.748], [-9.444, 0.561, -7.751], [-9.42, 2.522, -7.732], [-6.308, 2.522, -7.729], [-12.577, 2.574, -7.717], [-3.151, 2.574, -7.718], [-12.577, 0.626, -7.672], [-3.15, 0.626, -7.669], [-6.29, 0.003, -5.91], [-6.295, 3.203, -5.916], [-3.147, 0.014, -5.876], [-3.15, 3.221, -5.898], [-12.58, 0.015, -5.877], [-12.578, 3.222, -5.898], [-9.438, 0.003, -5.912], [-9.432, 3.203, -5.918], [-7.864, 2.55, -4.994], [-7.864, 0.584, -4.994], [-4.718, 2.55, -4.994], [-4.718, 0.584, -4.994], [-1.573, 2.55, -4.994], [-1.573, 0.584, -4.994], [-11.009, 2.55, -4.994], [-11.009, 0.584, -4.994], [-4.718, 0.012, -3.178], [-4.718, 3.217, -3.178], [-1.573, 0.012, -3.178], [-1.573, 3.217, -3.178], [-11.009, 0.012, -3.178], [-11.009, 3.217, -3.178], [-7.864, 0.012, -3.178], [-7.864, 3.217, -3.178], [-6.291, 2.55, -2.27], [-6.291, 0.584, -2.27], [-3.145, 2.55, -2.27], [-3.145, 0.584, -2.27], [-12.582, 2.55, -2.27], [-12.582, 0.584, -2.27], [-9.436, 2.55, -2.27], [-9.436, 0.584, -2.27], [-3.145, 0.012, -0.454], [-3.145, 3.217, -0.454], [-12.582, 0.012, -0.454], [-12.582, 3.217, -0.454], [-9.436, 0.012, -0.454], [-9.436, 3.217, -0.454], [-6.291, 0.012, -0.454], [-6.291, 3.217, -0.454], [-4.718, 2.55, 0.454], [-4.718, 0.584, 0.454], [-1.573, 2.55, 0.454], [-1.573, 0.584, 0.454], [-11.009, 2.55, 0.454], [-11.009, 0.584, 0.454], [-7.864, 2.55, 0.454], [-7.864, 0.584, 0.454], [-1.573, 0.012, 2.27], [-1.573, 3.217, 2.27], [-11.009, 0.012, 2.27], [-11.009, 3.217, 2.27], [-7.864, 0.012, 2.27], [-7.864, 3.217, 2.27], [-4.718, 0.012, 2.27], [-4.718, 3.217, 2.27], [-3.145, 2.55, 3.178], [-3.145, 0.584, 3.178], [-12.582, 2.55, 3.178], [-12.582, 0.584, 3.178], [-9.436, 2.55, 3.178], [-9.436, 0.584, 3.178], [-6.291, 2.55, 3.178], [-6.291, 0.584, 3.178], [-12.582, 0.012, 4.994], [-12.582, 3.217, 4.994], [-9.436, 0.012, 4.994], [-9.436, 3.217, 4.994], [-6.291, 0.012, 4.994], [-6.291, 3.217, 4.994], [-3.145, 0.012, 4.994], [-3.145, 3.217, 4.994], [-1.568, 2.552, 5.909], [-1.568, 0.589, 5.893], [-11.006, 2.555, 5.926], [-11.009, 0.587, 5.916], [-7.873, 2.552, 5.904], [-7.87, 0.591, 5.889], [-4.716, 2.549, 5.886], [-4.717, 0.593, 5.872], [-4.72, 5.115, 7.675], [-7.888, 5.117, 7.703], [-1.556, 5.113, 7.706], [-4.712, 3.223, 7.695], [-11.005, 5.115, 7.745], [-7.9, 3.222, 7.72], [-1.551, 3.216, 7.736], [-11.0, 3.216, 7.761], [-6.297, 0.606, 8.536], [-3.143, 0.597, 8.554], [-6.303, 2.553, 8.564], [-3.147, 2.55, 8.602], [-9.435, 0.59, 8.654], [-0.003, 0.586, 8.644], [-12.565, 2.548, 8.675], [-9.437, 2.555, 8.709], [-6.306, 5.15, 10.342], [-6.302, 3.267, 10.346], [-3.16, 5.134, 10.356], [-9.417, 5.127, 10.493], [-0.009, 5.111, 10.472], [-3.154, 3.24, 10.434], [-12.554, 3.218, 10.525], [-9.436, 3.229, 10.572], [-4.728, 0.667, 11.152], [-7.818, 0.67, 11.256], [-1.587, 2.551, 11.313], [-1.625, 0.628, 11.258], [-11.015, 0.586, 11.314], [-7.789, 2.609, 11.396], [-4.78, 2.596, 11.33], [-11.001, 2.522, 11.569], [-4.728, 4.656, 12.692], [-7.102, 0.525, 13.388], [-11.058, 4.987, 13.405], [-2.308, 0.283, 13.38], [-6.428, 3.124, 13.564], [-11.104, 2.354, 14.149], [-0.925, 2.985, 14.101], [-8.779, 3.215, 14.316], [-4.093, 2.612, 14.215], [-4.77, 0.098, 14.958], [-0.369, 0.57, 15.053], [-9.101, 0.7, 15.066], [-6.792, 1.642, 15.792], [-6.884, 4.235, 15.981], [-2.608, 1.527, 16.01], [-10.99, 4.121, 15.972], [-2.559, 4.201, 15.905], [-11.024, 1.46, 16.364], [-4.756, 3.042, 16.567], [-8.925, 2.658, 16.771], [-0.495, 2.775, 16.581], [-4.744, 0.45, 17.435], [-8.891, 0.126, 17.505], [-0.566, 0.244, 17.526], [-6.772, 2.694, 18.222], [-11.059, 3.096, 18.365], [-2.648, 3.003, 18.221], [-6.805, 0.102, 18.979], [-11.007, 0.572, 18.956], [-2.668, 0.486, 18.977], [-8.968, 4.104, 19.942], [-0.583, 4.046, 19.88], [-4.681, 4.086, 19.799], [-8.851, 1.575, 19.813], [-0.561, 1.483, 19.973], [-4.8, 1.537, 19.905], [-6.828, 2.983, 20.664], [-11.034, 2.553, 20.76], [-2.664, 2.592, 20.657], [-6.835, 0.398, 21.415], [-11.047, 0.041, 21.382], [-2.665, 0.074, 21.405], [-8.91, 2.676, 22.253], [-0.584, 2.89, 22.281], [-4.744, 2.914, 22.247], [-8.941, 0.104, 22.906], [-0.538, 0.382, 22.93], [-4.758, 0.39, 22.969], [-11.069, 4.002, 23.736], [-2.657, 4.021, 23.774], [-6.813, 4.029, 23.679], [-10.987, 1.482, 23.724], [-2.652, 1.499, 23.652], [-6.883, 1.496, 23.826]]}}], "run_times": ["structure search with the learned potential PET-MAD (206 atoms): 944 s on 16 vCPUs (AMD EPYC).", "r²SCAN relaxation in our DFT code (206 atoms): 603 s on 16 vCPUs (Intel Xeon).", "r²SCAN single point in our DFT code (206 atoms): 6,870 s on 16 vCPUs (Intel Xeon)."]}